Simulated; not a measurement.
{"formula": "Pd3Au4Al4", "space_group": "Immm", "property": "plasma frequency and Fermi velocity", "method": {"name": "r²SCAN", "program": "The DFT code and BoltzTraP2 26.3.1", "known_error": "In our tests on 28 metals, its plasma frequencies missed the measured ones by 13% in the median and were mostly too high, most of all in the magnets Fe and FeSn, at 1.7 and 2.6 times the measured."}, "notes": ["BoltzTraP2 interpolated the bands from 1483 irreducible k-points. The sums over the Fermi surface are at 300 K, without spin–orbit coupling. The plasma frequency is Drude's, unscreened. All electrons are taken to have one mean free path λ, which isn't calculated. Correlations that make electrons heavier are left out."], "values": {"plasma_frequency_eV": 5.2, "rms_fermi_velocity_1e5_m_per_s": 8.07, "resistivity_times_mean_free_path_1e-16_ohm_m2": 15.4, "lowest_plasma_frequency_eV": 5.0, "highest_plasma_frequency_eV": 5.32, "resistivity_times_mean_free_path_along_best_axis_1e-16_ohm_m2": 13.9, "resistivity_times_mean_free_path_along_worst_axis_1e-16_ohm_m2": 17.2}, "structure": {"cell": {"a": 2.97, "b": 7.392, "c": 15.913}, "sites": [["Pd", "2a", 0, 0, 0], ["Pd", "4j", 0.5, 0, 0.405], ["Au", "8l", 0, 0.3133, 0.3443], ["Al", "4h", 0, 0.206, 0.5], ["Al", "4i", 0, 0, 0.2659]], "relaxed_in": "r²SCAN", "starting_structure": "a calculated one from the Alexandria database"}, "ground_state": {"method": "r²SCAN", "program": "dft", "energy_above_hull_meV_per_atom": 68, "magnetic_order": "none"}, "notes_on_the_results": {"notes": ["The plasma frequency is 5.32 eV along c, 5.28 along a and 5.00 along b, with a root mean square of 5.20. On their own k-mesh, these sums have 0.25 states per eV and atom at the Fermi level.", "The resistivity times λ is 13.9 × 10⁻¹⁶ Ω m² along a, 15.5 along c and 17.2 along b, with a harmonic mean of 15.4."]}, "run_times": {"this_property": ["r²SCAN single point with band energies, 8 runs (11 atoms, 320 k-points): from 9 s (bands at 98 k-points) to 19 s (bands at 320 k-points) on 16 vCPUs, summing to 2.1 min.", "BoltzTraP2, band interpolation and Boltzmann transport, 4 runs (11 atoms, 5 bands): from 10 s (98 irreducible k-points) to 19 s (1,483 irreducible k-points) on 4 vCPUs (AMD EPYC), summing to 52 s.", "Together these used 37 vCPU-minutes."]}}